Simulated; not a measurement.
{"step": "Ti(CH3)2(Cp)* → Ti(CH3)(Cp)* + CH3*", "abbreviations": {"Cp": "cyclopentadienyl, C5H5"}, "face": "Al₃Ti(110)", "about": "Part of a network of reactions for the thermal atomic layer deposition of Al3Ti on itself. The slab was cut from the crystal at rev-vdW-DF2's lattice (a = 3.833, c = 8.610 Å), and is 8.1 Å thick, with its lowest 57% of atoms held and Al outermost. In rev-vdW-DF2 it had the lowest surface energy of 23 endings of 9 low-index faces that aren't polar, each in its smallest cell, at chemical potentials midway between those of the film's equilibria with its two neighbouring solids. In rev-vdW-DF2's tests of this slab with Cl, CO and an adatom, a finer k-mesh than the energies' moved an energy of adsorption by up to 0.03 eV (1.9%), a wider cell (where the site was the same) by 0.007 eV (0.5%), and more held layers by 0.07 eV (4.5%), where the percentages are of those energies' mean size.", "method": "Plane-wave PAW DFT in our DFT code. rev-vdW-DF2 made the structures and vibrations, from starts that learned potentials proposed, and r²SCAN+rVV10, optB88-vdW and RPBE are single points on those structures. optB88-vdW is close kin to rev-vdW-DF2, so their agreement shows little, and RPBE has no dispersion, so it binds large fragments too weakly. A star marks what is adsorbed. Each fragment is alone in its cell on a clean face, where a film that grows is crowded and rough. Energies are electronic, with no zero-point energy unless they say so. The slab is Al66Ti18, with its lowest 48 atoms held, in a cell of 1.40 nm² by 25 Å, with a dipole correction. Its k-mesh is 2×2 shifted for structures and 3×3 shifted for energies, which are extrapolated from a Gaussian smearing of 0.2 eV. Each energy had a search for lower electronic states. rev-vdW-DF2's also tested for a magnet, and the other methods have spin only where it found one. Wavenumbers are with the slab held still, so by the reduced mass the stretch of a bond to one of its atoms is too low, by up to about half where that atom is much the lighter. Reactants and products are each at their lowest found, and apart, from runs that aren't among those timed here. Atoms count as bonded within 1.22 times the sum of their covalent radii plus 0.1 Å, and hollows of different stacking aren't told apart.", "search": "The learned potential PET-MAD began 18 scans and 40 guesses with the bonds half made, and refined the lowest, which it also tried at 24 other places. Another learned potential climbed from 32 copies of the lowest tops. DFT tried 3 of the lowest paths, and a lower one may exist. Moves between sites and conformers are taken to be faster than the step. One calculator jumped between all these structures, which is the likely cause of any warning on its trajectory's energy.", "known_errors": ["Against 15 barriers of small molecules on Ru, Rh, Ir and NiAl, derived from measurements (three are those of functionals that match molecular beams, one of them RPBE), the mean absolute error was 0.41 eV (46% of the mean size) in rev-vdW-DF2, 0.50 (55%) in r²SCAN+rVV10, 0.35 (39%) in optB88-vdW and 0.16 (18%) in RPBE. On average rev-vdW-DF2 put the 7 from the gas 0.56 eV (77%) too low, the 5 splittings on the surface 0.29 eV (31%) too low and the 3 recombinations 0.28 eV (22%) too high. In rev-vdW-DF2, 29 differences between them of over 0.2 eV (0.87 on average) were 58% off, and 86% had the right sign. So rev-vdW-DF2 missed our pass mark (0.2 eV and 25%, with differences under 50% off and 85% right in sign). RPBE met it. Trends between faces are barely tested. No measured case had a halogen, a precursor or a large ligand, or was on Mo or a silicide.", "In all 26 whole reactions that were checked against tabulated enthalpies (of metal halides, carbonyls and RuO₄), all four methods put the way from the gaseous precursor to the film too far uphill, by a mean 1.6 to 1.9 eV a molecule (47% to 57% of the mean size). Their spread doesn't show this error, and how it's shared among the steps is unknown.", "A random 162 steps were searched again on PET-MAD alone, about three times as hard and from another seed. In rev-vdW-DF2 its top was over 0.1 eV lower (about 14% of a typical barrier) in 24, and that much higher in 11. Only 10 of the lower ones were converged saddles that lead to the products, and those were at most 0.5 eV lower.", "As a test of the program alone, VASP made r²SCAN+rVV10 single points on the same structures for 1099 steps of smaller fragments without spin. Its barriers differed from our DFT code's by a mean 0.004 eV (0.6% of their mean size), and by at most 0.03."], "outcome": "The top is a saddle that was converged on DFT's forces, with a negative curvature along its mode. DFT relaxations from its two sides gave the structures before and after it. Those could stop at 0.05 eV/Å, so either may be a shelf and no true minimum.", "top_above_the_reactants_eV": {"rev-vdW-DF2": 0.09, "r²SCAN+rVV10": 0.11, "optB88-vdW": 0.07, "RPBE": 0.06, "range": "0.05 eV, of values near zero (0.04 eV without RPBE)"}, "reaction_energy_eV": {"rev-vdW-DF2": -0.08, "r²SCAN+rVV10": 0.11, "optB88-vdW": -0.08, "RPBE": -0.2, "range": "0.31 eV, 264% of their mean size (0.19 eV without RPBE)", "signs": "differ"}, "rates": {"about": "By transition-state theory, at kT/h over the highest in free energy of the top and the two sides, with no tunnelling, diffusion or count of equivalent paths. Where two fragments meet, a constant is per site, and is to be multiplied by both coverages. The adsorbate's atoms vibrate harmonically on a rigid slab, with imaginary modes and those under 50 cm⁻¹ raised to that, which understates the entropy of what is loosely bound.", "°C": [200, 300, 400], "forward": {"rev-vdW-DF2_zero_point_change_to_the_top_eV": -0.01, "rev-vdW-DF2_prefactor_over_the_top_at_300_°C_per_s": "5.7e+12", "log10_rate_constant_per_s": {"rev-vdW-DF2": [11.9, 12.1, 12.2], "r²SCAN+rVV10": [11.7, 11.9, 12.1], "optB88-vdW": [12.1, 12.2, 12.3], "RPBE": [12.2, 12.4, 12.4], "range": [0.5, 0.5, 0.3], "range_without_RPBE": [0.4, 0.3, 0.2]}}, "backward": {"rev-vdW-DF2_zero_point_change_to_the_top_eV": 0.02, "rev-vdW-DF2_prefactor_over_the_top_at_300_°C_per_s": "2.9e+11", "log10_rate_constant_per_s": {"rev-vdW-DF2": [9.5, 9.8, 10.1], "r²SCAN+rVV10": [11.4, 11.4, 11.4], "optB88-vdW": [9.6, 9.9, 10.1], "RPBE": [8.5, 9.0, 9.4], "range": [2.9, 2.4, 2.0], "range_without_RPBE": [1.9, 1.6, 1.3]}}}, "in_rev-vdW-DF2": {"apart": {"Ti(CH3)2(Cp)*": "Ti to 4 Al and 1 Ti; C to 1 Al (×2)", "Ti(CH3)(Cp)*": "Ti to 4 Al and 1 Ti; C to 1 Al", "CH3*": "C to 1 Al"}, "along_the_path": {"before": {"eV_against_the_top_on_the_structures_mesh": -0.09, "parting_Ti1–C2_Å": 2.52, "bonded": "Ti to 4 Al and 1 Ti; C to 1 Al (×2)"}, "top": {"eV_against_the_top_on_the_structures_mesh": 0.0, "parting_Ti1–C2_Å": 3.11, "bonded": "Ti to 4 Al and 1 Ti; C to 1 Al (×2)"}, "after": {"eV_against_the_top_on_the_structures_mesh": -0.08, "parting_Ti1–C2_Å": 3.69, "bonded": "Ti to 4 Al and 1 Ti; C to 1 Al (×2)"}}, "at_the_top": {"bonds_to_the_slab_Å": {"Ti1–Al(s)": [2.79, 2.82, 2.99, 3.08], "Ti1–Ti(s)": [2.89], "C2–Al(s)": [2.04], "C6–Al(s)": [2.14]}, "own_bonds_Å": {"Ti1–C6": 2.39, "Ti1–H8": 2.13, "Ti1–C10": 2.42, "Ti1–C12": 2.43, "C10–C12": 1.42, "Ti1–C14": 2.41, "C12–C14": 1.42, "Ti1–C16": 2.38, "C14–C16": 1.42, "Ti1–C18": 2.38, "C10–C18": 1.43, "C16–C18": 1.42}, "bader_charge_e": -0.82, "bader_charges_e": {"Ti1": 1.18, "C2": -0.7, "C6": -0.72, "C10": -0.18, "C12": -0.12, "C14": -0.14, "C16": -0.17, "C18": -0.17}, "work_function_eV": {"clean": 4.3, "with_it": 3.83}, "d_band_centre_of_the_bonded_atoms_when_clean_eV": 1.23, "moment_of_the_cell_μB": 0.87, "largest_move_of_a_slab_atom_Å": 0.27, "wavenumbers_cm-1": "105i 63 75 80 98 115 146 152 184 190 237 273 289 333 334 385 427 543 577 582 589 608 624 775 792 803 822 825 872 889 998 1012 1052 1056 1120 1145 1224 1246 1341 1354 1361 1380 1395 1401 1418 1424 2812 2910 2915 2979 2995 3024 3090 3121 3126 3138 3148", "structure_Å": "Ti1 0.00 0.00 1.58; C2 1.88 2.37 2.28; H3 1.97 3.47 2.40; H4 1.10 2.06 2.98; H5 2.84 1.92 2.60; C6 2.04 -1.09 2.17; H7 3.07 -0.77 1.93; H8 1.70 -0.26 2.84; H9 2.10 -1.97 2.84; C10 -1.67 -1.22 2.83; H11 -2.08 -2.19 2.56; C12 -0.59 -1.00 3.72; H13 0.04 -1.77 4.16; C14 -0.46 0.40 3.91; H15 0.28 0.88 4.55; C16 -1.46 1.05 3.14; H17 -1.65 2.12 3.11; C18 -2.21 0.05 2.48; H19 -3.07 0.21 1.83; Ti(s) 0.22 0.18 -1.29; Al(s) -1.11 -2.01 0.00; Al(s) 1.63 2.26 0.26; Al(s) 1.62 -1.87 0.23; Al(s) -1.12 2.29 0.02"}}, "doubts": ["Some of these results are doubtful; see the notes after them."], "notes_on_the_results": {"doubts": ["Ti(CH3)2(Cp)* has a moment in r²SCAN+rVV10 that differs from rev-vdW-DF2's by over 2 μB, so that energy may include the slab's own magnetism.", "The top has a moment in r²SCAN+rVV10 that differs from rev-vdW-DF2's by over 2 μB, so that energy may include the slab's own magnetism."]}, "run_times": ["a search for a fragment's poses with the learned potential PET-MAD (103 atoms): 787 s on 16 vCPUs (AMD EPYC).", "a search for a step's saddles with the learned potential PET-MAD (103 atoms): 3,208 s on 16 vCPUs (Intel Xeon).", "rev-vdW-DF2 search for a saddle and its ends in our DFT code, with the learned potential PET-MAD choosing the steps, 2 runs (103 atoms): 1,316 to 4,442 s each on 16 vCPUs (Intel Xeon).", "rev-vdW-DF2 relaxation of a slab in our DFT code (84 atoms): 22 s on 16 vCPUs (AMD EPYC).", "rev-vdW-DF2 single point on a slab in our DFT code, with a search for lower electronic states, 2 runs (84 atoms): 16 to 228 s each on 16 vCPUs (AMD EPYC).", "r²SCAN+rVV10 single point on a slab in our DFT code, with a search for lower electronic states (84 atoms): 87 s on 16 vCPUs (AMD EPYC).", "optB88-vdW single point on a slab in our DFT code, with a search for lower electronic states (84 atoms): 23 s on 16 vCPUs (AMD EPYC).", "RPBE single point on a slab in our DFT code, with a search for lower electronic states (84 atoms): 21 s on 16 vCPUs (AMD EPYC).", "searches for saddles and their ends with a learned potential, and not DFT (103 atoms): 27 s on one shared H100.", "rev-vdW-DF2 single point on a slab in our DFT code, with a search for lower electronic states (103 atoms): 101 s on 32 vCPUs (AMD EPYC).", "r²SCAN+rVV10 single point on a slab in our DFT code, with a search for lower electronic states (103 atoms): 1,647 s on 32 vCPUs (Intel Xeon).", "optB88-vdW single point on a slab in our DFT code, with a search for lower electronic states (103 atoms): 131 s on 32 vCPUs (AMD EPYC).", "RPBE single point on a slab in our DFT code, with a search for lower electronic states (103 atoms): 96 s on 32 vCPUs (Intel Xeon).", "rev-vdW-DF2 force constants of an adsorbate by finite differences in our DFT code, 4 runs (103 atoms): 440 to 1,789 s each on 16 vCPUs (AMD EPYC, Intel Xeon)."]}